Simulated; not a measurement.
{"material": "amorphous Ti₅₄Nb₂₆W₂₀ oxide", "family": "optical oxide films and glasses", "design": {"base": "Ti", "second": "Nb", "second_percent": 26, "third": "W", "third_percent": 20, "fourth": null, "fourth_percent": 0}, "nominal_atomic_percent": {"Nb": 7.81, "O": 69.97, "Ti": 16.22, "W": 6.01}, "method": "One cell of this glass, which learned potentials quenched from the melt and DFT then relaxed. One cell's values scatter about the glass's. Springs kept the hot anions from pairing. So fast a quench leaves more disorder than a real glass has, and the composition may really crystallise or unmix. VASP then calculated the cells in r²SCAN+rVV10 at one k-point, without spin. A cell counts as relaxed if no force is over 0.15 eV/Å. A learned potential proposes how the ions follow a strain or a field, and directions in which it slides are pinned. That can leave one cell's modulus a fifth too high. The moduli are Voigt's averages, an upper bound. Neighbours are counted within 1.32 times the cation's usual distance to its three nearest anions, and their means are over the cations. The mean bond length averages each kind of bond's median. The formation energy is from the elements' crystals and molecules, whose runs had their own cutoff and k-meshes, with no correction. The electrons' responses are plain r²SCAN's. The spectrum is of independent electrons on a finer mesh, with the empty bands raised by HSE06's shift. Tauc's line is fitted where α is 30,000 to 200,000 per cm, and no gap is given where it ends well below the cells' lowest transitions. The index is at 633 nm, from ε∞ in a finite field, with that spectrum's dispersion.", "check_against_measurements": {"summary": "Against measurements on dense films and bulk glasses of oxides and oxynitrides, this method's mean error, and its root-mean-square error in a change, were: density 1% low and 5% (45 cases); Young's modulus 18% low and 21% (29 cases); index 1% high and 3% (34 cases); dielectric constant κ 3% low and 37% (76 cases); Tauc gap 13% low and 23% (31 cases, and 1 with no value). Over amorphous materials of all sorts, they were 1% high and 2% for 50 bond lengths, and 1% high and 13% for 53 coordination numbers. No formation energy or thermal conductivity was compared.", "properties": {"density": {"bar": "met", "least_change_taken_as_resolved": "12%"}, "Young's modulus": {"bar": "missed, with an error in a change of 21% (23% among films), against a bar of 11% and 64% for predicting no change", "least_change_taken_as_resolved": "26%"}, "refractive index": {"bar": "missed, with an error in a change of 4.1% among films, against a bar of 3.5% and 19% for predicting no change", "least_change_taken_as_resolved": "7%"}, "dielectric constant κ": {"bar": "missed, with an error in a change of 37% (45% among films), against a bar of 15% and 90% for predicting no change", "least_change_taken_as_resolved": "57%"}, "Tauc gap": {"bar": "missed, with an error in a change of 23%, against a bar of 9% and 39% for predicting no change", "least_change_taken_as_resolved": "26%"}, "mean bond length": {"bar": "missed, with an error in a change of 2.7% among films, against a bar of 2% and 22% for predicting no change", "least_change_taken_as_resolved": "4%"}, "mean coordination number": {"bar": "missed, with an error in a change of 13% (15% among films), against a bar of 10% and 69% for predicting no change", "least_change_taken_as_resolved": "17%"}}}, "atoms_in_the_cell": {"Nb": 8, "O": 70, "Ti": 16, "W": 6}, "density_g_per_cm3": 4.64, "youngs_modulus_gpa": 81.56, "mean_coordination": 5.433, "mean_bond_length_angstrom": 1.909, "formation_energy_ev_per_atom": -2.909, "static_dielectric_constant": 23.906, "refractive_index": 2.234, "tauc_gap_ev": 4.06, "bulk_modulus_gpa": 69.51, "shear_modulus_gpa": 31.262, "electronic_dielectric_constant": 4.705, "hse06_gap_between_levels_at_gamma_ev": 4.056, "failures": [], "structure_from_the_learned_potential": {"cubic_cell_side_angstrom": 11.036, "positions_angstrom": {"Nb": [[2.375, 3.386, 9.71], [3.654, 0.844, 8.278], [9.704, 3.72, 3.07], [3.655, 6.487, 10.051], [1.644, 8.62, 8.139], [8.22, 2.58, 7.803], [10.916, 0.941, 1.97], [0.302, 6.895, 3.879]], "O": [[1.089, 0.486, 5.957], [8.948, 7.041, 7.446], [5.237, 10.741, 7.92], [2.735, 4.446, 2.835], [5.443, 4.842, 2.498], [4.615, 6.52, 5.177], [1.747, 3.64, 6.02], [3.047, 3.389, 0.392], [0.87, 7.849, 2.318], [2.666, 6.838, 0.486], [7.763, 2.029, 6.081], [6.778, 0.762, 0.955], [7.708, 3.319, 2.965], [4.939, 8.976, 5.344], [9.441, 1.862, 0.938], [9.43, 7.684, 3.128], [0.643, 3.238, 10.36], [10.881, 10.51, 0.724], [1.93, 6.694, 4.664], [2.487, 1.917, 3.847], [2.421, 10.606, 7.93], [1.675, 1.133, 1.255], [0.411, 2.921, 2.274], [8.055, 9.927, 7.65], [1.959, 2.075, 8.251], [9.666, 1.787, 3.609], [8.79, 0.036, 10.1], [6.709, 3.318, 0.165], [2.211, 8.809, 6.226], [0.443, 7.247, 8.232], [2.867, 9.64, 0.942], [1.33, 9.258, 9.89], [0.542, 0.535, 9.618], [10.304, 6.418, 5.468], [6.839, 4.022, 8.071], [10.943, 5.254, 3.173], [10.783, 9.897, 7.801], [0.315, 10.862, 3.363], [9.256, 4.296, 7.412], [5.144, 7.512, 11.01], [7.236, 5.92, 5.685], [5.039, 5.166, 9.918], [6.115, 7.925, 7.446], [10.875, 8.864, 5.121], [7.668, 8.771, 1.328], [9.217, 4.289, 4.79], [6.397, 1.105, 3.961], [9.806, 8.406, 10.107], [10.165, 5.455, 10.064], [4.271, 2.727, 9.0], [5.107, 10.123, 2.466], [9.964, 1.685, 7.665], [4.302, 3.961, 4.877], [2.471, 5.152, 9.2], [7.768, 6.89, 9.776], [3.786, 7.223, 2.967], [3.361, 0.58, 10.162], [2.561, 9.352, 3.745], [7.192, 6.186, 1.228], [6.607, 9.291, 9.982], [6.992, 1.715, 9.047], [9.123, 4.506, 1.374], [3.304, 7.761, 8.691], [8.224, 10.477, 3.315], [8.934, 2.992, 9.764], [8.027, 8.616, 5.243], [9.239, 10.979, 5.59], [6.525, 7.68, 3.525], [3.883, 1.623, 6.461], [4.276, 1.83, 2.078]], "Ti": [[0.498, 0.822, 7.745], [10.04, 3.855, 10.854], [2.464, 2.832, 2.097], [6.08, 7.588, 5.416], [3.356, 8.104, 4.89], [8.237, 1.075, 4.53], [4.145, 5.418, 3.537], [1.947, 10.796, 10.974], [7.016, 4.321, 1.671], [8.026, 1.506, 10.768], [9.771, 6.933, 9.125], [5.861, 3.58, 9.473], [2.583, 8.174, 1.937], [9.472, 9.406, 6.282], [10.344, 10.154, 9.961], [1.176, 10.131, 4.823]], "W": [[6.93, 7.558, 0.138], [6.472, 9.463, 8.239], [3.052, 2.778, 5.325], [8.004, 8.681, 3.243], [8.894, 5.584, 6.208], [5.629, 0.711, 2.361]]}}, "structure_relaxed_by_dft": {"cubic_cell_side_angstrom": 11.013, "positions_angstrom": {"Nb": [[2.507, 3.127, 9.886], [3.778, 0.935, 8.006], [9.738, 3.812, 2.95], [3.634, 6.372, 9.927], [1.749, 8.683, 8.105], [8.209, 2.568, 7.785], [10.852, 0.968, 1.994], [0.387, 6.921, 3.953]], "O": [[1.245, 0.614, 5.841], [9.025, 7.239, 7.333], [5.265, 10.703, 8.168], [2.536, 4.457, 2.858], [5.13, 4.657, 3.018], [4.572, 6.56, 5.307], [0.667, 3.314, 5.575], [3.155, 3.432, 0.522], [1.018, 7.821, 2.348], [2.702, 6.835, 0.423], [7.781, 1.946, 6.076], [6.73, 0.653, 0.912], [7.734, 3.571, 2.689], [5.017, 9.015, 5.336], [9.362, 1.79, 1.024], [9.473, 7.573, 3.171], [0.719, 3.111, 10.364], [10.954, 10.555, 0.645], [2.051, 6.64, 4.672], [2.476, 1.96, 3.97], [2.475, 10.649, 7.932], [1.669, 1.161, 1.312], [0.431, 2.864, 2.384], [8.096, 9.978, 7.583], [1.967, 2.249, 7.733], [9.543, 1.866, 3.607], [8.806, 0.124, 10.059], [6.53, 3.197, 0.182], [2.267, 8.867, 6.171], [0.532, 7.333, 8.15], [2.921, 9.721, 0.847], [1.342, 9.313, 9.848], [0.54, 0.636, 9.483], [10.469, 6.314, 5.572], [6.887, 4.012, 8.004], [10.974, 5.264, 3.277], [10.837, 9.927, 7.699], [0.216, 10.819, 3.374], [9.298, 4.325, 7.387], [5.157, 7.499, 10.879], [7.216, 5.975, 5.871], [5.137, 5.176, 9.888], [6.145, 7.951, 7.479], [10.932, 8.771, 5.089], [7.67, 8.491, 1.358], [9.012, 4.44, 4.666], [6.521, 1.16, 3.861], [9.777, 8.471, 9.974], [10.419, 5.486, 9.758], [4.343, 2.757, 8.816], [5.135, 10.004, 2.57], [9.958, 1.718, 7.633], [3.279, 4.105, 5.397], [2.594, 4.94, 9.234], [7.892, 6.651, 9.828], [3.759, 7.226, 3.004], [3.024, 1.098, 10.017], [2.588, 9.466, 3.731], [6.932, 5.906, 1.233], [6.882, 9.11, 9.994], [6.998, 1.699, 9.005], [9.572, 4.586, 1.242], [3.346, 7.706, 8.619], [8.245, 10.356, 3.274], [8.874, 3.042, 9.784], [8.045, 8.579, 5.226], [9.374, 10.852, 5.545], [6.536, 7.535, 3.585], [3.897, 1.485, 6.29], [4.295, 1.778, 2.14]], "Ti": [[0.5, 0.85, 7.664], [10.15, 3.991, 10.634], [2.477, 2.756, 2.285], [6.108, 7.511, 5.454], [3.459, 8.223, 4.859], [8.305, 0.967, 4.563], [3.726, 5.405, 3.872], [1.918, 10.875, 10.92], [6.419, 4.218, 1.781], [7.975, 1.56, 10.792], [9.814, 7.005, 8.976], [5.888, 3.575, 9.413], [2.683, 8.151, 1.81], [9.528, 9.263, 6.301], [10.335, 10.203, 9.888], [1.214, 10.138, 4.771]], "W": [[6.923, 7.345, 0.126], [6.578, 9.448, 8.295], [2.259, 2.653, 5.672], [8.021, 8.556, 3.274], [8.941, 5.542, 6.138], [5.646, 0.622, 2.371]]}}, "run_times": ["melt and quench on the learned potential PET-MAD-S 1.6 (with VASP's single points, to correct its pressure), 6 runs (100 to 103 atoms): 9,106 to 13,223 s each on 4 vCPUs (Intel Xeon).", "r²SCAN+rVV10 relaxation in VASP, 6 runs (100 to 103 atoms): 545 to 9,752 s each on 16 vCPUs (AMD EPYC, Intel Xeon).", "r²SCAN response to a field in VASP, 4 runs (100 to 103 atoms): 3,234 to 5,670 s each on 16 vCPUs (AMD EPYC, Intel Xeon).", "r²SCAN+rVV10 force constants in VASP, 4 runs (100 to 103 atoms): 609 to 1,027 s each on 16 vCPUs (AMD EPYC, Intel Xeon).", "r²SCAN+rVV10 elastic constants in VASP, 6 runs (100 to 103 atoms): 1,532 to 3,253 s each on 16 vCPUs (AMD EPYC, Intel Xeon).", "HSE06 levels in VASP, 4 runs (100 to 103 atoms): 318 to 436 s each on 16 vCPUs (AMD EPYC).", "r²SCAN optical spectrum in VASP, 4 runs (100 to 103 atoms): 626 to 1,045 s each on 16 vCPUs (AMD EPYC, Intel Xeon).", "r²SCAN response to a field in VASP (again, by damped steps, as the Born charges had missed their sum rule) (100 atoms): 5,224 s on 16 vCPUs (AMD EPYC)."]}